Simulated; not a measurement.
{"material": "an amorphous solid of 70.0% TeO₂, 30.0% B₂O₃ by moles", "nominal_atomic_percent": {"B": 16.67, "O": 63.89, "Te": 19.44}, "how_its_cells_were_made": "The learned potential PET-MAD-S 1.6 cooled 6 melts of about 98 atoms (starting temperature 3000 to 4000 K) at 81 to 110 K/ps, with its pressure corrected to DFT's, to 45% of their starting temperature, and then to 300 K in a few ps. VASP, in r²SCAN+rVV10 without spin, then relaxed each glass's atoms and volume at 0 K. Springs kept the hot anions from pairing. So fast a quench leaves more disorder than a real glass has, and the composition may really crystallise or unmix.", "cell": "Number 5 of 6. One cell's values scatter about the glass's.", "atoms_in_the_cell": {"B": 18, "O": 65, "Te": 19}, "structure": {"method": "A learned potential's quench, last relaxed in r²SCAN+rVV10 by our DFT code.", "cubic_cell_side_angstrom": 11.412, "positions_angstrom": {"B": [[6.8, 6.79, 5.08], [4.53, 3.78, 2.99], [6.74, 3.52, 4.02], [6.85, 7.75, 2.87], [2.88, 9.17, 1.37], [3.59, 2.32, 1.43], [5.69, 11.0, 8.39], [4.89, 1.94, 8.59], [2.27, 4.72, 2.32], [8.83, 5.68, 6.26], [7.13, 7.58, 10.63], [4.43, 5.89, 5.35], [7.96, 0.5, 7.76], [2.6, 6.8, 0.98], [1.29, 2.43, 2.27], [10.76, 1.67, 1.11], [7.65, 2.0, 5.78], [4.58, 9.24, 7.15]], "O": [[7.0, 11.16, 8.55], [10.11, 6.37, 6.63], [3.63, 6.8, 4.71], [9.0, 1.1, 8.62], [6.91, 6.67, 9.62], [5.53, 2.22, 9.74], [0.2, 1.51, 8.87], [7.86, 3.65, 3.25], [8.14, 0.22, 11.26], [3.91, 4.73, 5.86], [4.2, 2.82, 7.76], [2.76, 5.54, 7.98], [2.51, 7.96, 1.85], [4.44, 2.5, 2.5], [11.34, 9.07, 0.62], [0.11, 1.73, 2.33], [8.11, 6.54, 5.33], [3.62, 0.7, 5.22], [2.45, 10.31, 2.03], [1.15, 7.4, 6.05], [5.77, 6.13, 5.68], [6.67, 2.79, 5.16], [1.86, 5.7, 1.51], [4.78, 0.61, 8.21], [9.11, 10.11, 1.84], [1.38, 3.72, 2.71], [10.91, 0.36, 0.39], [0.14, 8.39, 9.25], [6.74, 2.38, 0.63], [3.68, 8.19, 7.08], [10.04, 3.8, 8.96], [5.64, 4.2, 3.61], [1.29, 0.25, 4.18], [5.1, 9.72, 8.31], [10.11, 9.08, 6.03], [6.48, 7.77, 4.16], [11.32, 2.67, 0.12], [3.65, 9.37, 0.23], [7.22, 4.02, 9.58], [9.4, 2.02, 1.44], [7.7, 10.55, 4.22], [8.51, 10.89, 6.83], [3.85, 2.74, 0.18], [8.33, 7.74, 11.25], [8.61, 4.98, 0.37], [2.01, 10.12, 6.55], [6.73, 8.86, 2.08], [9.88, 5.34, 2.98], [8.8, 1.65, 5.12], [4.32, 4.69, 9.76], [9.21, 4.37, 5.61], [7.3, 1.58, 7.01], [1.51, 3.93, 9.8], [6.03, 8.34, 11.03], [2.33, 1.79, 1.63], [5.23, 10.83, 3.35], [8.02, 5.35, 7.41], [7.33, 6.57, 2.32], [4.94, 9.73, 5.9], [0.8, 3.63, 7.06], [0.67, 8.95, 3.88], [1.98, 7.19, 11.04], [11.11, 0.37, 6.42], [3.57, 4.71, 2.75], [4.03, 6.6, 0.57]], "Te": [[9.66, 10.34, 0.04], [2.7, 8.38, 5.37], [8.37, 2.12, 11.22], [4.53, 4.72, 7.78], [9.02, 6.41, 1.43], [0.95, 5.0, 8.24], [1.73, 0.46, 6.05], [5.51, 3.78, 10.96], [5.34, 0.04, 5.11], [0.69, 10.44, 2.8], [10.22, 2.34, 7.76], [8.44, 5.41, 9.26], [7.13, 10.67, 2.45], [4.23, 7.86, 10.58], [0.1, 7.56, 10.83], [9.65, 10.99, 5.36], [1.25, 2.14, 10.33], [9.65, 3.69, 3.9], [10.77, 7.53, 5.24]]}}, "density": {"method": "The volume that VASP's r²SCAN+rVV10 gave after the learned potential's quench.", "known_error": "It was 4% from the measured density (root mean square) in 45 oxide glasses and dense films.", "g_per_cm3": 4.09}, "thermal_conductivity": {"method": "Calculated by the harmonic theory of Allen and Feldman, in r²SCAN+rVV10 without spin, by our plane-wave PAW DFT code. That relaxed the cell's atoms again at its volume, to 0.003 eV/Å, and found its force constants by perturbation theory, at 500 eV and Γ. They were interpolated to 4×4×4 wavevectors, with the long-ranged forces of the Born charges. A mode's diffusivity sums its couplings to the others by the heat flux, and we gave that sum's delta function a Gaussian's standard deviation of 1.3 meV, which is four spacings of the lower half of the modes. The modes have Bose–Einstein statistics, and the structure is frozen at every temperature. Anharmonicity, the long free paths of sound waves, any electrons' heat and a film's interfaces are left out.", "known_error": "It usually reads low, and it failed its check on films. For about 55 bulk oxide glasses at room temperature, it gave a median 0.8 of the measured value, and 0.65 to 1.1 for eight in ten. About a quarter of those were measured as diffusivities, which we multiplied by our own heat capacities. For 19 oxide and nitride films the median was 0.8 too, but that range was 0.5 to 1.6, and it predicted the changes between one laboratory's films no better than assuming none. In–Zn and In–Ga–Zn oxides read 0.45 to 0.75, and no oxide of Hf or Zr could be checked. Other temperatures are nearly unchecked, and the cold values can be much lower still, as Si₃N₄'s was at 100 K.", "cautions": ["Some of these results are doubtful; see the notes after them."], "at_300_k_w_per_m_k": 0.415, "along_x_y_and_z_at_300_k_w_per_m_k": [0.509, 0.387, 0.349], "by_temperature_w_per_m_k": {"100 K": 0.251, "150 K": 0.312, "200 K": 0.356, "250 K": 0.389, "300 K": 0.415, "400 K": 0.452, "500 K": 0.475, "600 K": 0.491}, "notes_on_the_results": {"cautions": ["In this cell, some interpolated modes away from Γ are imaginary, and are left out."]}}, "dielectric_response": {"method": "Perturbation theory in r²SCAN+rVV10 by our DFT code, on a shifted 2×2×2 mesh, with the ions' part from the harmonic modes at Γ. One soft mode can dominate that part in a cell.", "known_error": "These weren't themselves checked against measurements. In 356 oxide cells both constants were a median 2% above those of a method in VASP, whose static constant erred by about 25% against measured oxides. That one was 1.6 to 1.8 times too high for five of nine films with much La or Zr, and only 0.4 to 0.6 of the four highest measured constants, those of Nb₂O₅, SrTa₂O₆, LaLuO₃ and a bismuth borate.", "electronic_dielectric_constant": 3.41, "static_dielectric_constant": 13.6, "mean_born_charges_e": {"B": 2.45, "O": -1.84, "Te": 3.97}}, "run_times": ["r²SCAN+rVV10 relaxation, perturbation theory with a field and Allen–Feldman sums in our DFT code (102 atoms): 595 s on 16 vCPUs (AMD EPYC)."]}